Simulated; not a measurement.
{"step": "CH3C(CH2)(CH3)N* → CH3C(CH)(CH3)N* + H*", "face": "hexagonal MoSi₂(10-11)", "about": "Part of a network of reactions for the thermal atomic layer deposition of MoSi2 on itself. The slab was cut from the crystal at rev-vdW-DF2's lattice (a = 4.612, c = 6.600 Å), and is 6.8 Å thick, with its lowest 45% of atoms held and Si outermost. In rev-vdW-DF2 it had the lowest surface energy, by only 0.7%, of 24 endings of 6 low-index faces that aren't polar, each in its smallest cell, at chemical potentials midway between those of the film's equilibria with its two neighbouring solids. In rev-vdW-DF2's tests of this slab with Cl, CO and an adatom, a finer k-mesh than the energies' moved an energy of adsorption by up to 0.02 eV (1.5%), a wider cell (where the site was the same) by 0.02 eV (1.3%), and more held layers by 0.03 eV (2.0%), where the percentages are of those energies' mean size. The solid MoSi2 of a cycle's reactions is the usual form, against which this one's static energy is +0.028 eV an atom in rev-vdW-DF2. The film is taken to be this form of the crystal, though it may grow in another, or be amorphous.", "method": "Plane-wave PAW DFT in our DFT code. rev-vdW-DF2 made the structures and vibrations, from starts that learned potentials proposed, and r²SCAN+rVV10, optB88-vdW and RPBE are single points on those structures. optB88-vdW is close kin to rev-vdW-DF2, so their agreement shows little, and RPBE has no dispersion, so it binds large fragments too weakly. A star marks what is adsorbed. Each fragment is alone in its cell on a clean face, where a film that grows is crowded and rough. Energies are electronic, with no zero-point energy unless they say so. The slab is Mo18Si42, with its lowest 27 atoms held, in a cell of 1.07 nm² by 22.5 Å, with a dipole correction. Its k-mesh is 2×2 shifted for structures and 3×3 for energies, which are extrapolated from a Gaussian smearing of 0.2 eV. Each energy had a search for lower electronic states. rev-vdW-DF2's also tested for a magnet, and the other methods have spin only where it found one. Wavenumbers are with the slab held still, so by the reduced mass the stretch of a bond to one of its atoms is too low, by up to about half where that atom is much the lighter. Reactants and products are each at their lowest found, and apart, from runs that aren't among those timed here. Atoms count as bonded within 1.22 times the sum of their covalent radii plus 0.1 Å, and hollows of different stacking aren't told apart.", "search": "The learned potential PET-MAD began 18 scans and 40 guesses with the bonds half made, and refined the lowest, which it also tried at 24 other places. Another learned potential climbed from 32 copies of the lowest tops. DFT tried 3 of the lowest paths, and a lower one may exist. Moves between sites and conformers are taken to be faster than the step. One calculator jumped between all these structures, which is the likely cause of any warning on its trajectory's energy.", "known_errors": ["Against 15 barriers of small molecules on Ru, Rh, Ir and NiAl, derived from measurements (three are those of functionals that match molecular beams, one of them RPBE), the mean absolute error was 0.41 eV (46% of the mean size) in rev-vdW-DF2, 0.50 (55%) in r²SCAN+rVV10, 0.35 (39%) in optB88-vdW and 0.16 (18%) in RPBE. On average rev-vdW-DF2 put the 7 from the gas 0.56 eV (77%) too low, the 5 splittings on the surface 0.29 eV (31%) too low and the 3 recombinations 0.28 eV (22%) too high. In rev-vdW-DF2, 29 differences between them of over 0.2 eV (0.87 on average) were 58% off, and 86% had the right sign. So rev-vdW-DF2 missed our pass mark (0.2 eV and 25%, with differences under 50% off and 85% right in sign). RPBE met it. Trends between faces are barely tested. No measured case had a halogen, a precursor or a large ligand, or was on Mo or a silicide.", "A random 162 steps were searched again on PET-MAD alone, about three times as hard and from another seed. In rev-vdW-DF2 its top was over 0.1 eV lower (about 14% of a typical barrier) in 24, and that much higher in 11. Only 10 of the lower ones were converged saddles that lead to the products, and those were at most 0.5 eV lower.", "As a test of the program alone, VASP made r²SCAN+rVV10 single points on the same structures for 1099 steps of smaller fragments without spin. Its barriers differed from our DFT code's by a mean 0.004 eV (0.6% of their mean size), and by at most 0.03."], "outcome": "The top is a saddle that was converged on DFT's forces, with a negative curvature along its mode. DFT relaxations from its two sides gave the structures before and after it. Those could stop at 0.05 eV/Å, so either may be a shelf and no true minimum.", "top_above_the_reactants_eV": {"rev-vdW-DF2": 1.04, "r²SCAN+rVV10": 1.09, "optB88-vdW": 1.14, "RPBE": 1.25, "range": "0.21 eV, 19% of their mean size (0.10 eV without RPBE)"}, "reaction_energy_eV": {"rev-vdW-DF2": -0.3, "r²SCAN+rVV10": -0.45, "optB88-vdW": -0.23, "RPBE": -0.05, "range": "0.40 eV, 155% of their mean size (0.22 eV without RPBE)", "signs": "agree"}, "rates": {"about": "By transition-state theory, at kT/h over the highest in free energy of the top and the two sides, with no tunnelling, diffusion or count of equivalent paths. Where two fragments meet, a constant is per site, and is to be multiplied by both coverages. The adsorbate's atoms vibrate harmonically on a rigid slab, with imaginary modes and those under 50 cm⁻¹ raised to that, which understates the entropy of what is loosely bound.", "°C": [200, 300, 400], "forward": {"rev-vdW-DF2_zero_point_change_to_the_top_eV": -0.17, "rev-vdW-DF2_prefactor_over_the_top_at_300_°C_per_s": "6.3e+12", "log10_rate_constant_per_s": {"rev-vdW-DF2": [3.4, 5.1, 6.3], "r²SCAN+rVV10": [3.0, 4.8, 6.0], "optB88-vdW": [2.5, 4.3, 5.7], "RPBE": [1.2, 3.3, 4.8], "range": [2.2, 1.8, 1.5], "range_without_RPBE": [0.9, 0.8, 0.6]}}, "backward": {"rev-vdW-DF2_zero_point_change_to_the_top_eV": -0.08, "rev-vdW-DF2_prefactor_over_the_top_at_300_°C_per_s": "1.7e+13", "log10_rate_constant_per_s": {"rev-vdW-DF2": [-0.4, 2.1, 3.8], "r²SCAN+rVV10": [-2.5, 0.3, 2.3], "optB88-vdW": [-0.7, 1.8, 3.6], "RPBE": [0.0, 2.4, 4.1], "range": [2.5, 2.1, 1.8], "range_without_RPBE": [2.1, 1.8, 1.5]}}}, "in_rev-vdW-DF2": {"apart": {"CH3C(CH2)(CH3)N*": "C to 1 Si; N to 1 Mo and 1 Si", "CH3C(CH)(CH3)N*": "C to 2 Si; N to 1 Mo and 2 Si", "H*": "H to 1 Mo and 1 Si"}, "along_the_path": {"before": {"eV_against_the_top_on_the_structures_mesh": -0.75, "parting_C1–H3_Å": 1.14, "bonded": "C to 1 Si; H to 1 Mo; N to 1 Mo and 1 Si"}, "top": {"eV_against_the_top_on_the_structures_mesh": 0.0, "parting_C1–H3_Å": 1.74, "bonded": "C to 1 Mo and 1 Si; H to 1 Mo; N to 1 Mo and 1 Si"}, "after": {"eV_against_the_top_on_the_structures_mesh": -0.41, "parting_C1–H3_Å": 2.4, "bonded": "C to 1 Mo and 1 Si; H to 1 Mo and 1 Si; N to 1 Mo and 1 Si"}}, "at_the_top": {"bonds_to_the_slab_Å": {"C1–Si(s)": [1.89], "C1–Mo(s)": [2.39], "H3–Mo(s)": [1.76], "N13–Si(s)": [1.71], "N13–Mo(s)": [2.24]}, "own_bonds_Å": {"C1–C4": 1.56, "C4–C5": 1.55, "C4–C9": 1.54, "C4–N13": 1.47}, "bader_charge_e": -2.18, "bader_charges_e": {"C1": -0.89, "C4": 0.38, "C5": 0.01, "C9": 0.01, "N13": -1.53}, "work_function_eV": {"clean": 5.07, "with_it": 4.55}, "d_band_centre_of_the_bonded_atoms_when_clean_eV": -0.19, "largest_move_of_a_slab_atom_Å": 0.35, "wavenumbers_cm-1": "834i 135 157 217 220 237 269 311 333 376 453 486 550 623 637 783 868 898 927 964 978 1067 1104 1124 1181 1335 1357 1410 1417 1435 1443 1754 2915 2929 2972 2978 2995 3008 3016", "structure_Å": "C1 0.00 0.00 0.87; H2 -0.14 0.77 1.65; H3 1.54 0.67 0.40; C4 0.72 -1.26 1.45; C5 -0.22 -2.00 2.44; H6 0.31 -2.87 2.87; H7 -1.13 -2.36 1.93; H8 -0.53 -1.33 3.25; C9 1.94 -0.85 2.29; H10 1.62 -0.23 3.15; H11 2.69 -0.26 1.73; H12 2.45 -1.75 2.67; N13 1.09 -2.18 0.37; Mo(s) 0.76 1.04 -1.14; Si(s) -1.64 -0.42 0.03; Mo(s) 2.15 -1.83 -1.57; Si(s) -0.08 -3.06 -0.51"}}, "run_times": ["a search for a fragment's poses with the learned potential PET-MAD (73 atoms): 701 s on 16 vCPUs (AMD EPYC).", "a search for a step's saddles with the learned potential PET-MAD (73 atoms): 1,035 s on 16 vCPUs (AMD EPYC).", "rev-vdW-DF2 search for a saddle and its ends in our DFT code, with the learned potential PET-MAD choosing the steps (73 atoms): 385 s on 16 vCPUs (AMD EPYC).", "rev-vdW-DF2 relaxation of a slab in our DFT code (60 atoms): 35 s on 16 vCPUs (Intel Xeon).", "rev-vdW-DF2 single point on a slab in our DFT code, with a search for lower electronic states, 3 runs (60 to 73 atoms): 17 to 353 s each on 16 vCPUs (AMD EPYC, Intel Xeon).", "r²SCAN+rVV10 single point on a slab in our DFT code, with a search for lower electronic states, 2 runs (60 to 73 atoms): 61 to 67 s each on 16 vCPUs (AMD EPYC).", "optB88-vdW single point on a slab in our DFT code, with a search for lower electronic states, 2 runs (60 to 73 atoms): 87 to 101 s each on 16 vCPUs (Intel Xeon).", "RPBE single point on a slab in our DFT code, with a search for lower electronic states, 2 runs (60 to 73 atoms): 34 to 37 s each on 16 vCPUs (AMD EPYC, Intel Xeon).", "searches for saddles and their ends with a learned potential, and not DFT (73 atoms): 15 s on one shared H100.", "rev-vdW-DF2 force constants of an adsorbate by finite differences in our DFT code, 3 runs (73 atoms): 216 to 438 s each on 16 vCPUs (AMD EPYC)."]}